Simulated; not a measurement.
{"formula": "Tl2GaF5", "space_group": "Cmcm", "property": "electric field gradients and quadrupole couplings", "method": {"name": "r²SCAN", "program": "dft", "known_error": "In our tests on 74 crystals, 83 quadrupole couplings of various elements lay typically 10% from the measured ones, and within 25% four times in five, though small ones can be far off."}, "notes": ["The gradients are for atoms at rest. Vzz is the tensor's principal value of largest size. A coupling is the size of eQVzz/h, for the isotope's tabulated quadrupole moment Q (Stone, IAEA, INDC(NDS)-0833, 2021). A site's number counts its element's sites in the structure's order.", "Spin–orbit coupling is left out, which can move the gradients at and beside Tl. In our tests it moved some heavy elements' by next to nothing, and Bi's in Bi₂Se₃ by over half.", "We haven't compared a gradient at Tl with measurement, so the known error doesn't cover it.", "The remaining notes are on the crystal's structure and ground state.", "Without spin–orbit coupling, the gap in r²SCAN of a halide of Tl or Pb is typically about 10% too narrow.", "With spin–orbit coupling a gap in r²SCAN is usually too narrow, so it needn't be nearer the real one than the gap without."], "values": {"sites": {"Tl": {"Vzz_1e21_V_per_m2": 6.31, "asymmetry": 0.32}, "Ga": {"Vzz_1e21_V_per_m2": 7.71, "asymmetry": 0.0, "Vzz_axis": "towards a neighbouring F", "isotope": "69Ga", "quadrupole_coupling_size_MHz": 31.9, "highest_NQR_line_MHz": 15.9}, "F1": {"Vzz_1e21_V_per_m2": 12.0, "asymmetry": 0.03}, "F2": {"Vzz_1e21_V_per_m2": 8.01, "asymmetry": 0.07}, "F3": {"Vzz_1e21_V_per_m2": 8.1, "asymmetry": 0.03}}}, "structure": {"cell": {"a": 8.872, "b": 8.804, "c": 7.735}, "sites": [["Tl", "8g", 0.2491, 0.2603, 0.25], ["Ga", "4a", 0, 0, 0], ["F", "4c", 0, 0.0317, 0.25], ["F", "8e", 0.211, 0, 0], ["F", "8f", 0, 0.2106, 0.5332]], "relaxed_in": "r²SCAN", "starting_structure": "a guess, made by putting other elements into another crystal's structure, and relaxing or resizing it with learned potentials"}, "ground_state": {"method": "r²SCAN", "program": "dft", "energy_above_hull_meV_per_atom": 12, "magnetic_order": "none"}, "notes_on_the_results": {"notes": ["Among the atoms of Ga, Vzz lies along 2 different directions.", "By Löwdin's projections, Ga's p orbital along the axis of Vzz holds 0.38 electrons, and the two across it 0.39 each on average. These counts move charge from anions to cations, so they compare only between sites with like neighbours, and to about 0.03 electron. In our tests an imbalance of under 0.2 electron followed the gradient poorly."]}, "run_times": {"this_property": ["r²SCAN single point with electric field gradients (16 atoms, 144 k-points): 28 s on 4 vCPUs (Intel Xeon).", "r²SCAN single point (16 atoms, 144 k-points): 35 s on 4 vCPUs (Intel Xeon).", "Together these used 4.2 vCPU-minutes."]}}